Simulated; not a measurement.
{"fragment": "SiH3SiH2", "formula": "Si2H5", "covered_by": "Ni*, 9 in the cell, or 7.8 a nm²", "face": "NiSi(111)", "about": "Part of a network of reactions for the thermal atomic layer deposition of NiSi on itself. The slab was cut from the crystal at rev-vdW-DF2's lattice (a = 5.156, b = 3.364, c = 5.600 Å), and is 8.2 Å thick, with its lowest 57% of atoms held and Ni and Si outermost. In rev-vdW-DF2 it had the lowest surface energy, by only 1 to 3%, of 39 endings of 9 low-index faces that aren't polar, each in its smallest cell, at chemical potentials midway between those of the film's equilibria with its two neighbouring solids. In rev-vdW-DF2's tests of this slab with Cl, CO and an adatom, a finer k-mesh than the energies' moved an energy of adsorption by up to 0.01 eV (0.8%), a wider cell (where the site was the same) by 0.009 eV (0.7%), and more held layers by 0.03 eV (2.3%), where the percentages are of those energies' mean size.", "method": "Plane-wave PAW DFT in our DFT code. rev-vdW-DF2 made the structures and vibrations, from starts that learned potentials proposed, and r²SCAN+rVV10, optB88-vdW and RPBE are single points on those structures. optB88-vdW is close kin to rev-vdW-DF2, so their agreement shows little. RPBE has no dispersion, so it binds large fragments too weakly, to the slab and to each other. A star marks what is adsorbed. Energies are electronic, with no zero-point energy unless they say so. PET-MAD ran with D3 dispersion. The slab is Ni42Si48, with its lowest 51 atoms held, in a cell of 1.16 nm² by 25 Å, with a dipole correction. Its k-mesh is 2×2 shifted for structures and 3×3 shifted for energies, which are extrapolated from a Gaussian smearing of 0.2 eV. Each energy had a search for lower electronic states. rev-vdW-DF2's also tested for a magnet, and the other methods have spin only where it found one. But r²SCAN+rVV10, which favours magnets, was tried with spin on this layer in any case. In a bond or a structure the slab's atoms are marked (s) and the layer's (l), and z is from the slab's highest atom under the layer alone. Atoms count as bonded within 1.22 times the sum of their covalent radii plus 0.1 Å, and hollows of different stacking aren't told apart. Wavenumbers are with the slab held still, so by the reduced mass the stretch of a bond to one of its atoms is too low, by up to about half where that atom is much the lighter. The layer is held still too, so the stretch of a heavy atom's bond to one of its light atoms can be several times too low. The layer serves as the surface. Its atoms stay near their places in the lowest arrangement found in which all touch the slab, and none of the slab's moves by over about 1.8 Å. Each energy is taken against that layer alone. Whatever the equation names is added to the whole layer. Whether such a layer would form, or last at a process's temperature, isn't tested here.", "the_layer_alone_in_rev-vdW-DF2": {"copies_by_their_bonds": {"Ni to 1 Ni and 3 Si": 6, "Ni to 2 Ni and 3 Si": 3}, "contacts_of_bonding_length_between_copies": {"Ni–Ni": 9}}, "known_errors": ["Against 9 binding energies of H, O and small molecules on Ru, Rh and Ir, derived from measurements, the mean absolute error was 0.33 eV (29% of the mean size) in rev-vdW-DF2, 0.49 (43%) in r²SCAN+rVV10, 0.33 (29%) in optB88-vdW and 0.29 (25%) in RPBE. In rev-vdW-DF2, all of them were too strong. RPBE's error is mostly that of NH₃ and two alkanes, which it binds too weakly or not at all. In rev-vdW-DF2, 7 differences between them of over 0.2 eV (0.61 on average) were 25% off, and 100% had the right sign. So rev-vdW-DF2 missed our pass mark (0.2 eV and 25%, with differences under 50% off and 85% right in sign). Trends between faces are barely tested. No measured case had a halogen, a precursor or a large ligand, or was on Mo or a compound.", "That check is of clean faces. Among spectators only two values were checked, water's binding among O on Ru and CO's barrier to burning among O on Rh (with 0.44 of a layer, against the measured 0.5), and the mean absolute error was 0.18 eV (20% of the mean size) in rev-vdW-DF2, 0.33 (37%) in r²SCAN+rVV10, 0.18 (21%) in optB88-vdW and 0.27 (30%) in RPBE. These are too few for a pass.", "A lower arrangement may exist. A fragment that is no step's reactant has seldom had such a start.", "Of 161 random states and tops on covered faces, a search twice as long from another seed found one lower by over 0.1 eV for 29 (18%), by 1.12 eV at most, and only a higher one for 25. It found one for 1 of the 2 that had none.", "In 14 random cases with no spin in the narrower cells, VASP's r²SCAN+rVV10 gave the saddles' heights over their two ends within 0.008 eV of this program's on average (1.0% of their mean size), and 0.04 eV at worst."], "search": "The learned potential PET-MAD relaxed 40 starts, and then 16 changes to the lowest. Another learned potential relaxed the lowest again, with more starts. DFT relaxed 4 of the proposed structures.", "reaction": "2 SiH4(g) → SiH3SiH2* + 1.5 H2(g)", "its_energy_eV": {"covered": {"rev-vdW-DF2": -2.75, "r²SCAN+rVV10": -3.21, "optB88-vdW": -2.47, "RPBE": -1.79, "range": "1.42 eV, 56% of their mean size (0.74 eV without RPBE)", "signs": "agree"}, "clean": {"rev-vdW-DF2": -0.99, "r²SCAN+rVV10": -1.07, "optB88-vdW": -1.01, "RPBE": -0.38}}, "rise_from_the_clean_face_eV": {"rev-vdW-DF2": -1.76, "r²SCAN+rVV10": -2.14, "optB88-vdW": -1.46, "RPBE": -1.41, "range": "0.73 eV, 43% of their mean size (0.68 eV without RPBE)", "signs": "agree"}, "in_rev-vdW-DF2": {"bonded": "Si to 3 Ni and 2 Si; H to 1 Ni (×2); Si to 2 Ni", "bonded_on_the_clean_face": "Si to 1 Si", "bonds_to_the_slab_Å": {"Si1–Ni(l)": [2.28, 2.5], "Si1–Ni(s)": [2.44], "Si1–Si(s)": [2.65, 2.85], "H3–Ni(l)": [1.69], "Si4–Ni(l)": [2.24, 2.33], "H5–Ni(l)": [1.6]}, "own_bonds_Å": {"Si1–H2": 1.5, "Si1–H3": 1.62, "Si1–Si4": 2.9, "Si4–H5": 1.69, "Si4–H6": 1.5, "Si4–H7": 1.5}, "bader_charge_e": 0.23, "bader_charges_e": {"Si1": 1.29, "H2": -0.62, "H3": -0.56, "Si4": 1.87, "H5": -0.47, "H6": -0.64, "H7": -0.65}, "work_function_eV": {"the_layer_alone": 4.85, "with_it": 4.87}, "wavenumbers_cm-1": "50 115 185 222 275 309 350 404 480 531 585 615 725 916 1146 1242 1446 1544 2078 2127 2137", "structure_Å": "Si1 0.00 0.00 1.70; H2 -0.50 -0.29 3.09; H3 0.61 1.47 2.02; Si4 1.76 -2.11 2.62; H5 2.52 -3.61 2.47; H6 2.66 -1.48 3.63; H7 0.52 -2.55 3.32; Si(s) 0.90 0.46 -0.96; Ni(s) -0.82 -1.05 -0.34; Si(s) -1.48 1.28 -0.08; Ni(l) 1.83 1.48 0.85; Ni(l) 1.66 -1.06 0.55; Ni(l) 2.42 -3.37 0.89"}, "doubts": ["Some of these results are doubtful; see the notes after them."], "notes_on_the_results": {"doubts": ["In rev-vdW-DF2 1 of 4 starts of SiH3SiH2* didn't stay as they were. The lowest of those became SiH2SiH2* + H*, 0.05 eV below the given state, which may be short-lived."]}, "run_times": ["a search for a fragment's layers with the learned potential PET-MAD (117 atoms): 2,787 s on 16 vCPUs (AMD EPYC).", "anneals by molecular dynamics, and relaxations with a learned potential, and not DFT (99 atoms): 106 s on one shared H100.", "relaxations with a learned potential, and not DFT, 2 runs (99 to 106 atoms): 1 to 18 s each on one shared H100.", "rev-vdW-DF2 relaxation of a slab in our DFT code, 9 runs (99 to 106 atoms): 57 to 382 s each on 16 vCPUs (AMD EPYC, Intel Xeon).", "rev-vdW-DF2 single point on a slab in our DFT code, with a search for lower electronic states, 4 runs (99 to 106 atoms): 52 to 1,631 s each on 16 vCPUs (AMD EPYC, Intel Xeon).", "a search for a fragment's poses with the learned potential PET-MAD (106 atoms): 238 s on 16 vCPUs (Intel Xeon).", "r²SCAN+rVV10 single point on a slab in our DFT code, with a search for lower electronic states, 3 runs (99 to 106 atoms): 136 to 349 s each on 16 vCPUs (AMD EPYC).", "optB88-vdW single point on a slab in our DFT code, with a search for lower electronic states, 2 runs (99 to 106 atoms): 61 to 189 s each on 16 vCPUs (AMD EPYC, Intel Xeon).", "RPBE single point on a slab in our DFT code, with a search for lower electronic states, 2 runs (99 to 106 atoms): 71 to 72 s each on 16 vCPUs (AMD EPYC, Intel Xeon).", "rev-vdW-DF2 force constants of an adsorbate by finite differences in our DFT code, 2 runs (106 atoms): 363 to 406 s each on 16 vCPUs (AMD EPYC, Intel Xeon).", "r²SCAN+rVV10 single point on a slab in our DFT code, with a search for lower electronic states (106 atoms): 410 s on 32 vCPUs (AMD EPYC)."]}